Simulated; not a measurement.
{"title": "On ZnF₂(110), one Zn atom takes 2 OiPr in exchange for the surface's halide", "sort": "ligand exchange", "process": "A model of a step in thermal atomic layer etching. Materials and reagents are varied systematically, so this pair needn't be a known or workable etch.", "surface": "ZnF₂(110). The reacting atom is one of the top Zn atoms, chosen for its low coordination. It starts with 5 F as neighbours, of which no F is terminal.", "notation": "Each energy is that of its equation's right side less the left, so it's negative where energy is released. What isn't in square brackets is a gas. OiPr is isopropoxide.", "series": [{"series": "On fluorides and fluorinated surfaces, a metal atom takes 2 OiPr in exchange for the surface's halide", "what_changes": "the surface", "here": "ZnF₂(110)"}, {"series": "On ZnF₂(110), one Zn atom takes 2 of an anionic ligand in exchange for the surface's halide", "what_changes": "the ligand", "here": "OiPr"}, {"series": "On ZnF₂(110), one Zn atom takes one OiPr after another", "what_changes": "their number", "here": 2}, {"series": "On fluorides and fluorinated surfaces, a metal atom takes as many OiPr as its valence", "what_changes": "the surface", "here": "ZnF₂(110)"}], "method": {"slab": "The slab was cut from the crystal, at r²SCAN+rVV10's lattice, as a stoichiometric and nonpolar one whose ending the learned potential PET-MAD chose. Both its sides were relaxed in r²SCAN+rVV10 before its lowest atoms were held. For this record DFT relaxed all but the 40 held atoms of the slab's 144 (Zn₄₈F₉₆), in a periodic cell of 13.24 by 14.13 Å at 62° (1.65 nm²) that is 30 Å high.", "dft": "Plane-wave PAW DFT in our DFT code, with a cutoff of 570 eV (around which the plane waves fade out), the Γ point alone, Gaussian smearing of 0.02 eV and a dipole correction. Each gas is one molecule in a box, at the same cutoff. Structures were converged on r²SCAN+rVV10's own forces, to 0.03 eV/Å unless a doubt says otherwise, by our optimiser, in which a learned potential only chooses the next point. Each energy is then a single point with a search for lower electronic states, magnetic ones included. The values in HSE06-D3(BJ), rev-vdW-DF2, RPBE and ωB97M-V are such single points on r²SCAN+rVV10's structures, and not those methods' own minima or saddles. RPBE has no dispersion term, so can put a state that dispersion binds, as it does a large adsorbed molecule, far too high.", "search": "Each changed surface was searched with the potential PET-MAD-S 1.6, learned from r²SCAN without spin, with D3(BJ) added, in 144 to 624 relaxations from random starts, short hot dynamics, ligands placed anew and hops of anions. Only forms in which every ligand is whole and bonded to the reacting atom, and no other metal atom has moved by over 1.6 Å, were counted. Those counts include a deeper search, from new starts and with more moves of anions, for the surface with 2 OiPr on its Zn atom and 2 F fewer and the surface without its Zn atom and 2 F. The vacancy was also searched without the limit on moves. Molecules' shapes and spins were searched with the learned potential OrbMol-v2. DFT relaxed the lowest one or few of each, and its own lowest is given. A lower form may exist.", "crystal": "The bulk crystal is ZnF₂ in the space group P4_2/mnm, relaxed in r²SCAN+rVV10, with a 5×5×7 mesh of k-points."}, "known_errors": ["This sort missed our check against the temperatures at which chlorosilanes and TiCl₄ begin to etch fluoride powders, which tests only an order. Over 17 cases, the energy of an atom's whole removal from one flat face in r²SCAN+rVV10 put 28 of 38 like pairs (74%) in the measured order, where the mark was 75% and chance gives 50%. Those cases rest on seven slabs, and no other ligand or sort of surface was tested.", "A search with twice the effort and another seed led DFT to a form of one of the changed surfaces over 0.1 eV lower in 11 of 46 repeated cases (by up to 1.33 eV). Those repeats were made without any deeper search. On halides, slabs with 1.5 to 2.1 times the atoms changed 12 cases' energies by 0.076 eV on average (2.1% of their mean size), and by at most 0.22. VASP, on the same structures and where it found the same total moments, changed 26 cases' energies by 0.035 eV on average (1.3% of their mean size), and by at most 0.18. A finer k-mesh changed 24 cases' energies by 0.007 eV on average (0.2% of their mean size), and by at most 0.08.", "With two or more ligands on the atom, one search alone can miss a far lower form. ", "Molecules and crystals passed our check of the changes between like cases, against measured or tabulated enthalpies, which include the vibrations that these energies lack. r²SCAN+rVV10's mean errors, with their shares of the enthalpies' mean size, were 0.17 eV (5%) for 19 sublimations of halides, 0.10 eV (9%) for 13 gaseous dimers and adducts, 0.31 eV (33%) for 9 gas reactions that each exchange two to four F for Cl (half of it from InF₃ alone) and 0.33 eV (35%) for 4 reactions that form gaseous acetylacetonates. In the first two groups its values mostly lie above the enthalpies. On r²SCAN+rVV10's structures the four shares were 4, 8, 50 and 52% in HSE06-D3(BJ); 11, 10, 39 and 46% in rev-vdW-DF2; 43, 42, 41 and 53% in RPBE; 4, 5, 35 and 24% in ωB97M-V.", "Energies are electronic ones, extrapolated to no smearing, with no zero-point, thermal or entropy terms and no spin–orbit coupling. They hold for this slab and coverage, and the slab's size wasn't varied for this case.", "These are differences between minima. No barrier was calculated, nor any decomposition of the ligands, and each gas is the one written molecule, though some would condense or form larger ones."], "values": [{"quantity": "energy to take up the last ligand from its acid", "definition": "[the surface with 1 OiPr on its Zn atom and 1 F fewer] + iPrOH → [the surface with 2 OiPr on its Zn atom and 2 F fewer] + HF", "eV": {"r²SCAN+rVV10": 0.55, "HSE06-D3(BJ)": 0.59, "rev-vdW-DF2": 0.45, "RPBE": 1.28, "ωB97M-V": 0.48}, "agreement": "The 4 methods with dispersion agree on the sign, and span 0.14 eV, or 25% of r²SCAN+rVV10's value. RPBE, without dispersion, has the same sign as r²SCAN+rVV10."}, {"quantity": "energy for the atom to leave with its ligands", "definition": "[the surface with 2 OiPr on its Zn atom and 2 F fewer] → [the surface without its Zn atom and 2 F] + Zn(OiPr)₂", "eV": {"r²SCAN+rVV10": 4.41, "HSE06-D3(BJ)": 3.87, "rev-vdW-DF2": 3.53, "RPBE": 0.89, "ωB97M-V": 4.38}, "agreement": "The 4 methods with dispersion agree on the sign, and span 0.88 eV, or 20% of r²SCAN+rVV10's value. RPBE, without dispersion, has the same sign as r²SCAN+rVV10."}, {"quantity": "energy for the atom to leave as its plain halide", "definition": "[the starting surface] → [the surface without its Zn atom and 2 F] + ZnF₂", "eV": {"r²SCAN+rVV10": 4.03, "HSE06-D3(BJ)": 3.59, "rev-vdW-DF2": 3.09, "RPBE": 1.83, "ωB97M-V": 3.85}, "agreement": "The 4 methods with dispersion agree on the sign, and span 0.94 eV, or 23% of r²SCAN+rVV10's value. RPBE, without dispersion, has the same sign as r²SCAN+rVV10."}, {"quantity": "energy of the whole removal from this site", "definition": "[the starting surface] + 2 iPrOH → [the surface without its Zn atom and 2 F] + Zn(OiPr)₂ + 2 HF", "eV": {"r²SCAN+rVV10": 4.62, "HSE06-D3(BJ)": 4.21, "rev-vdW-DF2": 3.68, "RPBE": 2.66, "ωB97M-V": 4.53}, "agreement": "The 4 methods with dispersion agree on the sign, and span 0.94 eV, or 20% of r²SCAN+rVV10's value. RPBE, without dispersion, has the same sign as r²SCAN+rVV10."}, {"quantity": "energy of the vacancy's healing", "definition": "[the surface without its Zn atom and 2 F] → [the surface without its Zn atom and 2 F, with its other metal atoms free to change sites]", "eV": {"HSE06-D3(BJ)": -0.65, "rev-vdW-DF2": -0.64, "RPBE": -0.57, "ωB97M-V": -0.68}}, {"quantity": "energy of the whole removal from the bulk crystal", "definition": "[one Zn atom's share of the bulk crystal] + 2 iPrOH → Zn(OiPr)₂ + 2 HF", "eV": {"r²SCAN+rVV10": 3.45, "HSE06-D3(BJ)": 3.2, "rev-vdW-DF2": 2.75, "RPBE": 2.11, "ωB97M-V": 3.4}, "agreement": "The 4 methods with dispersion agree on the sign, and span 0.70 eV, or 20% of r²SCAN+rVV10's value. RPBE, without dispersion, has the same sign as r²SCAN+rVV10."}], "notes": ["In the search for the surface with 2 OiPr on its Zn atom and 2 F fewer, the learned potential met a form 0.42 eV below its own lowest, in which a ligand was no longer bonded to the reacting atom, and which DFT didn't calculate. That form was passed over, so the state may be metastable.", "The energies of leaving and removal are to the vacancy at the atom's own site. Adding the energy of healing gives them once its neighbours have moved."], "states": {"about": "All of these are r²SCAN+rVV10's, unless a key names another method. An atom's number is its place in the cell, and a bonded neighbour is any atom within about 1.3 times the sum of the covalent radii. A slab's gap and edges are those of the whole thin slab at its k-points, surface states and underside included, so they aren't the material's own. Where a molecule has no bound empty level, its LUMO is a state of its box. The dipole is the whole cell's, and is positive where its positive end is on top. Numbers differ from state to state. Positions are those of the reacting atom, its ligands and their bonded neighbours, or of the atoms around a vacancy, with the vacuum along +z.", "each": [{"state": "the starting surface", "formula": "Zn₄₈F₉₆", "bonded_neighbours_Å": {"Zn43": "F87 1.96, F100 2.00, F120 2.00, F97 2.00, F123 2.00"}, "bonds_that_tie_it_to_the_surface_Å": {"Zn43": [1.96, 2.0, 2.0, 2.0, 2.0]}, "bader_charges_e": {"Zn43": 1.52}, "gap_eV": {"r²SCAN+rVV10": 3.79, "HSE06-D3(BJ)": 5.55}, "band_edges_from_the_vacuum_eV": {"r²SCAN+rVV10": {"highest_filled": -8.34, "lowest_empty": -4.55}, "HSE06-D3(BJ)": {"highest_filled": -9.63, "lowest_empty": -4.08}}, "dipole_e_Å": -0.05, "positions_Å": "Zn43 9.98 6.24 13.81; F87 9.83 6.24 11.85; F97 11.22 4.68 13.87; F100 11.22 7.80 13.88; F120 8.77 4.68 14.12; F123 8.77 7.80 14.12"}, {"state": "the surface with 1 OiPr on its Zn atom and 1 F fewer", "formula": "Zn₄₈C₃H₇OF₉₅", "other_starts_relaxed_by_dft_lie_higher_by_eV": [0.0, 0.09, 0.32], "bonded_neighbours_Å": {"Zn43": "F87 1.97, F96 2.01, F99 2.04, F119 2.06, O144 2.00"}, "bonds_that_tie_it_to_the_surface_Å": {"Zn43": [1.97, 2.01, 2.04, 2.06]}, "ligands'_bonds_to_metal_atoms_Å": ["OiPr: O144–Zn38 2.16, O144–Zn43 2.00, O144–Zn44 2.00"], "rise_from_its_starting_place_Å": 0.02, "bader_charges_e": {"Zn43": 1.47, "O144": -1.16, "sum over the ligands": -0.54}, "gap_eV": {"r²SCAN+rVV10": 3.84, "HSE06-D3(BJ)": 5.28}, "dipole_e_Å": 0.47}, {"state": "the surface with 2 OiPr on its Zn atom and 2 F fewer", "formula": "Zn₄₈C₆H₁₄O₂F₉₄", "other_starts_relaxed_by_dft_lie_higher_by_eV": [0.11, 0.14], "bonded_neighbours_Å": {"Zn43": "F87 1.99, F96 2.04, F99 2.08, O154 2.06, O143 2.09"}, "bonds_that_tie_it_to_the_surface_Å": {"Zn43": [1.99, 2.04, 2.08]}, "ligands'_bonds_to_metal_atoms_Å": ["OiPr: O143–Zn36 2.15, O143–Zn42 2.01, O143–Zn43 2.09", "OiPr: O154–Zn38 2.22, O154–Zn43 2.06, O154–Zn44 1.98"], "rise_from_its_starting_place_Å": 0.09, "bader_charges_e": {"Zn43": 1.44, "O143": -1.15, "O154": -1.15, "sum over the ligands": -1.14}, "gap_eV": {"r²SCAN+rVV10": 3.81, "HSE06-D3(BJ)": 5.19}, "band_edges_from_the_vacuum_eV": {"r²SCAN+rVV10": {"highest_filled": -7.43, "lowest_empty": -3.62}, "HSE06-D3(BJ)": {"highest_filled": -8.34, "lowest_empty": -3.15}}, "dipole_e_Å": 0.81, "positions_Å": "Zn36 6.78 4.67 14.09; Zn38 6.77 7.83 14.01; Zn42 9.93 3.17 13.82; Zn43 9.86 6.25 13.89; Zn44 9.98 9.32 13.81; F87 9.71 6.23 11.91; F96 11.23 4.75 13.67; F99 11.26 7.75 13.55; O143 8.84 4.61 14.70; C144 9.18 4.48 16.16; C145 10.01 3.23 16.39; C146 7.97 4.49 17.07; H147 9.80 5.34 16.40; H148 9.42 2.33 16.18; H149 10.96 3.24 15.84; H150 10.30 3.18 17.44; H151 7.39 3.57 16.97; H152 8.32 4.58 18.10; H153 7.31 5.33 16.86; O154 8.89 7.90 14.65; C155 9.11 7.92 16.12; C156 10.58 7.67 16.43; C157 8.69 9.24 16.73; H158 8.48 7.12 16.51; H159 11.20 8.53 16.15; H160 10.70 7.53 17.51; H161 11.02 6.80 15.95; H162 7.64 9.46 16.55; H163 8.87 9.19 17.81; H164 9.30 10.06 16.34"}, {"state": "iPrOH", "formula": "C₃H₈O", "bonded_neighbours_Å": {"H1": "O2 0.96"}, "bader_charges_e": {"H1": 0.55, "O2": -1.11}}, {"state": "HF", "formula": "HF", "bonded_neighbours_Å": {"H1": "F2 0.92"}, "bader_charges_e": {"H1": 0.72, "F2": -0.72}}, {"state": "the surface without its Zn atom and 2 F", "formula": "Zn₄₇F₉₄", "other_starts_relaxed_by_dft_lie_higher_by_eV": [0.1, 0.11], "bonded_neighbours_Å": {"F86": "Zn15 1.92, Zn17 1.93", "F96": "Zn42 1.90, Zn22 1.92", "F99": "Zn24 1.90, Zn43 1.91", "F119": "Zn42 1.91, Zn36 1.92", "Zn43": "F128 1.88, F99 1.91, F90 1.99, F124 2.08, F102 2.10", "Zn36": "F131 1.91, F119 1.92, F121 1.96, F118 2.06, F120 2.14", "Zn38": "F128 1.93, F132 1.93, F131 1.95, F123 2.15, F122 2.17, F121 2.22", "Zn22": "F127 1.92, F96 1.92, F97 1.97, F94 2.00, F95 2.18"}, "gap_eV": {"r²SCAN+rVV10": 3.79, "HSE06-D3(BJ)": 5.56}, "dipole_e_Å": 0.13, "positions_Å": "Zn22 13.20 4.50 13.74; Zn36 6.74 4.86 13.82; Zn38 6.72 7.88 14.09; Zn43 10.00 9.27 13.84; F86 9.79 6.23 11.87; F96 11.29 4.52 13.95; F99 11.41 7.98 13.91; F119 8.34 4.06 14.52"}, {"state": "Zn(OiPr)₂", "formula": "ZnC₆H₁₄O₂", "bonded_neighbours_Å": {"Zn1": "O2 1.76, O13 1.76"}, "bader_charges_e": {"Zn1": 1.18, "O2": -1.14, "O13": -1.14}, "homo_lumo_gap_eV": {"r²SCAN+rVV10": 4.92, "HSE06-D3(BJ)": 5.97}, "positions_Å": "Zn1 7.25 9.46 9.20; O2 8.05 7.93 9.52; C3 8.98 7.41 8.58; C4 8.33 7.20 7.22; C5 10.21 8.30 8.48; H6 9.28 6.44 8.98; H7 9.02 6.72 6.52; H8 8.03 8.16 6.79; H9 7.44 6.58 7.32; H10 9.93 9.28 8.06; H11 10.97 7.87 7.83; H12 10.64 8.47 9.47; O13 6.26 10.91 9.05; C14 6.84 12.11 8.56; C15 7.34 11.94 7.13; C16 7.95 12.60 9.48; H17 6.03 12.85 8.57; H18 8.17 11.22 7.11; H19 6.54 11.56 6.50; H20 7.70 12.88 6.72; H21 8.78 11.88 9.49; H22 8.35 13.56 9.16; H23 7.58 12.69 10.51"}, {"state": "ZnF₂", "formula": "ZnF₂", "bonded_neighbours_Å": {"Zn1": "F3 1.71, F2 1.71"}, "bader_charges_e": {"Zn1": 1.36, "F3": -0.68}}, {"state": "the surface without its Zn atom and 2 F, with its other metal atoms free to change sites", "formula": "Zn₄₇F₉₄", "other_starts_relaxed_by_dft_lie_higher_by_eV": [0.11], "bonded_neighbours_Å": {"Zn38": "F122 1.93, F86 1.97, F96 2.01, F120 2.03, F131 2.03", "F86": "Zn38 1.97, Zn15 2.03, Zn17 2.03", "F96": "Zn42 1.98, Zn38 2.01, Zn22 2.12", "F120": "Zn24 2.03, Zn43 2.03, Zn38 2.03", "Zn43": "F122 1.93, F90 1.97, F101 2.01, F120 2.03, F123 2.03", "Zn42": "F82 1.96, F96 1.98, F115 2.00, F93 2.01, F131 2.02", "Zn24": "F128 1.94, F127 1.94, F120 2.03, F98 2.03, F99 2.14, F97 2.14", "Zn36": "F119 1.88, F130 1.91, F117 2.01, F118 2.07, F131 2.07"}, "gap_eV": {"r²SCAN+rVV10": 3.79, "HSE06-D3(BJ)": 5.55}, "dipole_e_Å": 0.3}]}, "run_times": ["r²SCAN+rVV10 relaxation in our DFT code, with the learned potential PET-MAD choosing the steps, 13 runs (141 to 164 atoms): 34 to 232 s each on 16 vCPUs (AMD EPYC, AMD EPYC 9755, Intel Xeon).", "r²SCAN+rVV10 single point in our DFT code, with a search for lower electronic states, 13 runs (141 to 164 atoms): 64 to 197 s each on 16 vCPUs (AMD EPYC, Intel Xeon).", "search for low forms with the learned potential PET-MAD and D3(BJ), 6 runs (141 to 164 atoms): 1,735 to 4,785 s each on 16 vCPUs (AMD EPYC, Intel Xeon).", "search for low forms with the learned potential PET-MAD and D3(BJ), 2 runs (141 to 144 atoms): 1,988 to 2,667 s each on 32 vCPUs (AMD EPYC, Intel Xeon).", "rev-vdW-DF2 single point in our DFT code, with a search for lower electronic states, 5 runs (141 to 164 atoms): 45 to 81 s each on 16 vCPUs (AMD EPYC).", "RPBE single point in our DFT code, with a search for lower electronic states, 5 runs (141 to 164 atoms): 33 to 93 s each on 16 vCPUs (AMD EPYC, AMD EPYC 9755, Intel Xeon).", "HSE06-D3(BJ) single point in our DFT code, with a search for lower electronic states, 2 runs (141 to 144 atoms): 16 to 18 s each on one H200.", "ωB97M-V single point in our DFT code, with a search for lower electronic states, 2 runs (141 to 144 atoms): 42 to 44 s each on one H200.", "HSE06-D3(BJ) single point in our DFT code, with a search for lower electronic states, 3 runs (141 to 164 atoms): 18 to 26 s each on one H100.", "ωB97M-V single point in our DFT code, with a search for lower electronic states, 3 runs (141 to 164 atoms): 42 to 53 s each on one H100.", "search for a molecule's low forms with the learned potential OrbMol-v2, 4 runs (2 to 23 atoms): 10 to 94 s each on 8 vCPUs (AMD EPYC, Intel Xeon).", "r²SCAN+rVV10 relaxation of a molecule in our DFT code, with the learned potential OrbMol-v2 choosing the steps, 4 runs (2 to 23 atoms): 12 to 70 s each on 16 vCPUs (AMD EPYC).", "r²SCAN+rVV10 single point of a molecule in our DFT code, with a search for lower electronic states, 3 runs (2 to 12 atoms): 30 to 40 s each on 8 vCPUs (AMD EPYC).", "rev-vdW-DF2 single point of a molecule in our DFT code, with a search for lower electronic states, 3 runs (2 to 12 atoms): 16 to 24 s each on 8 vCPUs (AMD EPYC).", "RPBE single point of a molecule in our DFT code, with a search for lower electronic states, 3 runs (2 to 12 atoms): 9 to 14 s each on 8 vCPUs (AMD EPYC).", "HSE06-D3(BJ) single point of a molecule in our DFT code, with a search for lower electronic states, 3 runs (2 to 12 atoms): 19 to 32 s each on 8 vCPUs (AMD EPYC).", "a run of our DFT code that needed more memory (12 atoms): 41 s on 8 vCPUs (AMD EPYC).", "ωB97M-V single point of a molecule in our DFT code, with a search for lower electronic states (12 atoms): 16 s on one H200.", "ωB97M-V single point of a molecule in our DFT code, with a search for lower electronic states, 2 runs (2 to 3 atoms): 60 to 66 s each on 8 vCPUs (AMD EPYC).", "r²SCAN+rVV10 single point of a molecule in our DFT code, with a search for lower electronic states (23 atoms): 40 s on 16 vCPUs (AMD EPYC).", "rev-vdW-DF2 single point of a molecule in our DFT code, with a search for lower electronic states (23 atoms): 82 s on 16 vCPUs (Intel Xeon).", "RPBE single point of a molecule in our DFT code, with a search for lower electronic states (23 atoms): 33 s on 16 vCPUs (Intel Xeon).", "HSE06-D3(BJ) single point of a molecule in our DFT code, with a search for lower electronic states (23 atoms): 49 s on 16 vCPUs (AMD EPYC).", "ωB97M-V single point of a molecule in our DFT code, with a search for lower electronic states (23 atoms): 152 s on 16 vCPUs (Intel Xeon).", "r²SCAN+rVV10 single point of the bulk crystal in our DFT code, with a search for lower electronic states (6 atoms): 3 s on 16 vCPUs (AMD EPYC).", "rev-vdW-DF2 single point of the bulk crystal in our DFT code, with a search for lower electronic states (6 atoms): 4 s on 16 vCPUs (AMD EPYC).", "RPBE single point of the bulk crystal in our DFT code, with a search for lower electronic states (6 atoms): 3 s on 16 vCPUs (AMD EPYC).", "HSE06-D3(BJ) single point of the bulk crystal in our DFT code, with a search for lower electronic states (6 atoms): 47 s on 16 vCPUs (AMD EPYC).", "ωB97M-V single point of the bulk crystal in our DFT code, with a search for lower electronic states (6 atoms): 15 s on one H200."]}